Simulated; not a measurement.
{"material": "Ag(111) on Ta-ended Ta₂B(001) (CuAl₂ structure)", "family": "metal films on borides", "design": {"metal": "Ag(111)", "substrate": "Ta2B(001):Ta"}, "interface": "Ag(111) on Ta-ended Ta₂B(001) (CuAl₂ structure)", "metal_structure": "fcc", "model": "A clean film on a clean face, at 0 K. It is strained to a common cell with at least six of its atoms to a layer, and never to a smaller one or a multiple of that, even where the two lattices match, so it usually meets the face at many different sites. The work of adhesion is the work to part them, or twice the metal's surface energy if that is less. The contact angle follows from it by the Young–Dupré equation.", "method": "r²SCAN+rVV10 with PAW at 450 eV, in the DFT code. The learned potential PET-MAD searched for the face's reconstruction and the film's placing, and DFT relaxed the lowest that it found, with the ceramic's lower half held and the film's outer layers rigid. There is no dipole correction. Each material's crystal and surface energy, and an insulator's band edges, were calculated once beforehand, and aren't among this design's timed runs.", "check_against_measurements": {"summary": "The work of adhesion was compared with published wetting, mostly read at second hand (Samsonov 1973, Passerone 2006 and 2007, and others). Nearly all is of liquid drops, whose works were divided by 0.78, the median ratio of the liquids' measured tensions to the calculated surface energies. On 18 pairs, changes were 1.21 J/m² off, against 1.36 for predicting none. All 18 were calculated to wet fully, though 13 were measured at over 90°, perhaps on oxidised faces. Each value is then twice the metal's surface energy, whatever the substrate. With one disputed pair, Cu on TiB₂, the method is no better than predicting no change. The height is unchecked. Those pairs are all on TiB₂, ZrB₂ and HfB₂, so the other borides are unchecked, as are films of Sb, Bi and compounds.", "properties": {"work of adhesion": {"bar": "missed, with an error in a change of 1.21 J/m² where at most 0.45 was allowed, and 55% of signs right where 80% were needed", "least_change_taken_as_resolved": "1.3 J/m²"}}}, "warnings": ["This face's ending names its highest atoms, or an ionic crystal's highest cation, which needn't make up its whole outer plane."], "work_of_adhesion_J_per_m2": 2.48, "work_to_part_J_per_m2": 3.28, "work_to_part_before_sides_relax_J_per_m2": 3.36, "work_to_part_by_PET_MAD_J_per_m2": 2.72, "given_back_as_sides_relax_J_per_m2": {"film": 0.06, "ceramic": 0.02}, "contact_angle_degrees": 0, "metal_surface_energy_J_per_m2": 1.24, "ceramic_surface_energy_mean_of_both_faces_J_per_m2": 3.34, "first_layer_above_highest_ceramic_atom_angstrom": 2.43, "first_layer_to_nearest_ceramic_atom": {"Ag–Ta": {"least_angstrom": 2.77, "mean_angstrom": 2.84, "film_atoms": 14, "film_atoms_near_the_least": 14, "near_means_within_angstrom": 0.35}, "Ag–B": {"least_angstrom": 3.42, "mean_angstrom": 3.95, "film_atoms": 14, "film_atoms_near_the_least": 5, "near_means_within_angstrom": 0.35}}, "in_the_top_angstrom_of_a_cell_of_the_bare_face": "4 Ta", "area_angstrom2": 100.1, "film_principal_strains": [0.0394, -0.0439], "angle_as_laid_between_film_shortest_in_plane_bond_and_face_shortest_repeat_degrees": 0.0, "k_mesh": [5, 2, 1], "crystals": ["Ta₂B is indexed in I4/mcm, with a = 5.775 Å, c = 4.853 Å, as DFT relaxed it. It started from the Crystallography Open Database's entry 1511330, which PET-MAD relaxed first."], "structure_relaxed_by_PET_MAD": {"cell_angstrom": [[5.775, 0.0, 0.0], [0.0, 17.326, 0.0], [0.0, 0.0, 28.567]], "elements": ["Ta", "Ta", "Ta", "Ta", "Ta", "Ta", "Ta", "Ta", "Ta", "Ta", "Ta", "Ta", "B", "B", "B", "B", "B", "B", "Ta", "Ta", "Ta", "Ta", "Ta", "Ta", "Ta", "Ta", "Ta", "Ta", "Ta", "Ta", "B", "B", "B", "B", "B", "B", "Ta", "Ta", "Ta", "Ta", "Ta", "Ta", "Ta", "Ta", "Ta", "Ta", "Ta", "Ta", "B", "B", "B", "B", "B", "B", "Ta", "Ta", "Ta", "Ta", "Ta", "Ta", "Ta", "Ta", "Ta", "Ta", "Ta", "Ta", "B", "B", "B", "B", "B", "B", "Ag", "Ag", "Ag", "Ag", "Ag", "Ag", "Ag", "Ag", "Ag", "Ag", "Ag", "Ag", "Ag", "Ag", "Ag", "Ag", "Ag", "Ag", "Ag", "Ag", "Ag", "Ag", "Ag", "Ag", "Ag", "Ag", "Ag", "Ag", "Ag", "Ag", "Ag", "Ag", "Ag", "Ag", "Ag", "Ag", "Ag", "Ag", "Ag", "Ag", "Ag", "Ag", "Ag", "Ag", "Ag", "Ag", "Ag", "Ag", "Ag", "Ag", "Ag", "Ag", "Ag", "Ag", "Ag", "Ag"], "positions_angstrom": [[4.778, 15.448, 13.453], [4.826, 3.892, 13.457], [4.823, 9.687, 13.448], [0.95, 13.422, 13.451], [0.942, 1.874, 13.454], [0.988, 7.662, 13.446], [1.905, 16.303, 13.447], [1.927, 4.796, 13.457], [1.906, 10.549, 13.451], [3.869, 12.568, 13.452], [3.853, 0.978, 13.46], [3.874, 6.791, 13.451], [2.879, 14.435, 12.256], [2.886, 2.886, 12.292], [2.897, 8.665, 12.262], [-0.007, 17.323, 12.242], [0.007, 5.773, 12.254], [0.0, 11.551, 12.204], [1.917, 12.524, 11.027], [1.915, 0.977, 11.034], [1.92, 6.748, 11.028], [4.793, 13.47, 11.027], [4.796, 1.916, 11.034], [4.806, 7.691, 11.027], [3.855, 16.353, 11.026], [3.86, 4.797, 11.035], [3.856, 10.578, 11.026], [0.969, 15.407, 11.027], [0.976, 3.858, 11.035], [0.981, 9.631, 11.029], [-0.0, 0.001, 9.852], [0.002, 5.771, 9.846], [0.001, 11.549, 9.872], [2.883, 14.438, 9.837], [2.886, 2.887, 9.831], [2.891, 8.66, 9.836], [4.812, 15.401, 8.572], [4.812, 3.85, 8.572], [4.812, 9.626, 8.572], [0.963, 13.475, 8.572], [0.963, 1.925, 8.572], [0.963, 7.7, 8.572], [1.925, 16.363, 8.572], [1.925, 4.812, 8.572], [1.925, 10.588, 8.572], [3.85, 12.513, 8.572], [3.85, 0.963, 8.572], [3.85, 6.738, 8.572], [2.888, 14.438, 7.351], [2.888, 2.888, 7.351], [2.888, 8.663, 7.351], [5.775, 17.325, 7.35], [5.775, 5.775, 7.35], [5.775, 11.55, 7.35], [1.92, 12.518, 6.147], [1.92, 0.968, 6.147], [1.92, 6.743, 6.147], [4.807, 13.47, 6.148], [4.807, 1.92, 6.148], [4.807, 7.695, 6.148], [3.855, 16.358, 6.148], [3.855, 4.808, 6.148], [3.855, 10.583, 6.148], [0.967, 15.405, 6.148], [0.967, 3.854, 6.148], [0.967, 9.63, 6.148], [5.775, 17.325, 5.5], [5.775, 5.774, 5.5], [5.775, 11.55, 5.5], [2.887, 14.438, 5.5], [2.887, 2.888, 5.5], [2.887, 8.663, 5.5], [5.023, 19.153, 15.94], [7.963, 19.071, 15.974], [6.507, 21.473, 15.956], [5.272, 23.954, 15.928], [9.37, 21.567, 15.973], [8.081, 23.954, 15.911], [6.744, 26.431, 15.925], [5.732, 28.92, 15.69], [9.583, 26.348, 15.953], [8.613, 28.957, 15.949], [7.666, 31.585, 15.941], [6.237, 16.678, 15.88], [10.534, 31.434, 15.953], [9.207, 16.623, 15.91], [4.759, 17.446, 18.315], [7.647, 17.423, 18.316], [6.399, 19.891, 18.355], [5.1, 22.36, 18.34], [9.285, 19.909, 18.355], [7.974, 22.369, 18.347], [6.716, 24.843, 18.328], [5.435, 27.324, 18.281], [9.604, 24.824, 18.337], [8.322, 27.318, 18.323], [7.13, 29.805, 18.252], [6.032, 32.316, 18.323], [10.041, 29.798, 18.292], [8.93, 32.301, 18.345], [4.472, 15.783, 20.714], [7.359, 15.783, 20.714], [6.122, 18.258, 20.714], [4.884, 20.733, 20.714], [9.01, 18.258, 20.714], [7.772, 20.733, 20.714], [6.534, 23.208, 20.714], [5.297, 25.684, 20.714], [9.422, 23.208, 20.714], [8.184, 25.684, 20.714], [6.947, 28.159, 20.714], [5.709, 30.634, 20.714], [9.834, 28.159, 20.714], [8.597, 30.634, 20.714], [4.747, 19.083, 23.067], [7.634, 19.083, 23.067], [6.397, 21.558, 23.067], [5.159, 24.033, 23.067], [9.284, 21.558, 23.067], [8.047, 24.033, 23.067], [6.809, 26.508, 23.067], [5.572, 28.984, 23.067], [9.697, 26.508, 23.067], [8.459, 28.984, 23.067], [7.222, 31.459, 23.067], [5.984, 16.608, 23.067], [10.11, 31.459, 23.067], [8.872, 16.608, 23.067]]}, "structure_relaxed_by_DFT": {"cell_angstrom": [[5.775, 0.0, 0.0], [0.0, 17.326, 0.0], [0.0, 0.0, 28.567]], "elements": ["Ta", "Ta", "Ta", "Ta", "Ta", "Ta", "Ta", "Ta", "Ta", "Ta", "Ta", "Ta", "B", "B", "B", "B", "B", "B", "Ta", "Ta", "Ta", "Ta", "Ta", "Ta", "Ta", "Ta", "Ta", "Ta", "Ta", "Ta", "B", "B", "B", "B", "B", "B", "Ta", "Ta", "Ta", "Ta", "Ta", "Ta", "Ta", "Ta", "Ta", "Ta", "Ta", "Ta", "B", "B", "B", "B", "B", "B", "Ta", "Ta", "Ta", "Ta", "Ta", "Ta", "Ta", "Ta", "Ta", "Ta", "Ta", "Ta", "B", "B", "B", "B", "B", "B", "Ag", "Ag", "Ag", "Ag", "Ag", "Ag", "Ag", "Ag", "Ag", "Ag", "Ag", "Ag", "Ag", "Ag", "Ag", "Ag", "Ag", "Ag", "Ag", "Ag", "Ag", "Ag", "Ag", "Ag", "Ag", "Ag", "Ag", "Ag", "Ag", "Ag", "Ag", "Ag", "Ag", "Ag", "Ag", "Ag", "Ag", "Ag", "Ag", "Ag", "Ag", "Ag", "Ag", "Ag", "Ag", "Ag", "Ag", "Ag", "Ag", "Ag", "Ag", "Ag", "Ag", "Ag", "Ag", "Ag"], "positions_angstrom": [[4.788, 15.424, 13.392], [4.83, 3.848, 13.392], [4.862, 9.646, 13.376], [0.919, 13.451, 13.385], [0.941, 1.911, 13.388], [0.986, 7.678, 13.385], [1.926, 16.345, 13.373], [1.927, 4.823, 13.392], [1.906, 10.584, 13.392], [3.866, 12.525, 13.389], [3.858, 0.952, 13.398], [3.855, 6.747, 13.378], [2.879, 14.434, 12.25], [2.887, 2.885, 12.266], [2.898, 8.665, 12.251], [-0.005, 17.326, 12.218], [0.004, 5.769, 12.227], [-0.0, 11.55, 12.18], [1.931, 12.515, 10.982], [1.928, 0.965, 10.981], [1.934, 6.736, 10.977], [4.807, 13.482, 10.981], [4.809, 1.927, 10.983], [4.818, 7.703, 10.977], [3.84, 16.362, 10.978], [3.847, 4.807, 10.981], [3.843, 10.586, 10.981], [0.958, 15.394, 10.978], [0.965, 3.845, 10.983], [0.969, 9.619, 10.982], [-0.001, 0.001, 9.822], [0.002, 5.772, 9.819], [0.0, 11.55, 9.843], [2.884, 14.439, 9.795], [2.887, 2.887, 9.794], [2.891, 8.66, 9.797], [4.812, 15.401, 8.572], [4.812, 3.85, 8.572], [4.812, 9.626, 8.572], [0.963, 13.475, 8.572], [0.963, 1.925, 8.572], [0.963, 7.7, 8.572], [1.925, 16.363, 8.572], [1.925, 4.812, 8.572], [1.925, 10.588, 8.572], [3.85, 12.513, 8.572], [3.85, 0.963, 8.572], [3.85, 6.738, 8.572], [2.888, 14.438, 7.351], [2.888, 2.888, 7.351], [2.888, 8.663, 7.351], [5.775, 17.325, 7.35], [5.775, 5.775, 7.35], [5.775, 11.55, 7.35], [1.92, 12.518, 6.147], [1.92, 0.968, 6.147], [1.92, 6.743, 6.147], [4.807, 13.47, 6.148], [4.807, 1.92, 6.148], [4.807, 7.695, 6.148], [3.855, 16.358, 6.148], [3.855, 4.808, 6.148], [3.855, 10.583, 6.148], [0.967, 15.405, 6.148], [0.967, 3.854, 6.148], [0.967, 9.63, 6.148], [5.775, 17.325, 5.5], [5.775, 5.774, 5.5], [5.775, 11.55, 5.5], [2.887, 14.438, 5.5], [2.887, 2.888, 5.5], [2.887, 8.663, 5.5], [5.031, 19.15, 15.843], [7.975, 19.066, 15.883], [6.504, 21.476, 15.86], [5.265, 23.953, 15.836], [9.365, 21.564, 15.88], [8.076, 23.953, 15.817], [6.727, 26.43, 15.83], [5.728, 28.914, 15.599], [9.553, 26.347, 15.842], [8.61, 28.955, 15.873], [7.682, 31.58, 15.851], [6.24, 16.673, 15.785], [10.545, 31.42, 15.861], [9.213, 16.615, 15.813], [4.754, 17.449, 18.198], [7.645, 17.42, 18.203], [6.396, 19.89, 18.238], [5.094, 22.358, 18.227], [9.283, 19.912, 18.241], [7.965, 22.371, 18.231], [6.713, 24.848, 18.216], [5.427, 27.325, 18.168], [9.597, 24.822, 18.223], [8.314, 27.316, 18.215], [7.124, 29.806, 18.146], [6.026, 32.317, 18.21], [10.042, 29.801, 18.186], [8.929, 32.304, 18.229], [4.471, 15.787, 20.564], [7.359, 15.787, 20.564], [6.122, 18.262, 20.564], [4.884, 20.737, 20.564], [9.009, 18.262, 20.564], [7.772, 20.737, 20.564], [6.534, 23.212, 20.564], [5.296, 25.687, 20.564], [9.422, 23.212, 20.564], [8.184, 25.687, 20.564], [6.946, 28.162, 20.564], [5.709, 30.637, 20.564], [9.834, 28.162, 20.564], [8.597, 30.637, 20.564], [4.746, 19.087, 22.917], [7.634, 19.087, 22.917], [6.396, 21.562, 22.917], [5.159, 24.037, 22.917], [9.284, 21.562, 22.917], [8.046, 24.037, 22.917], [6.809, 26.512, 22.917], [5.571, 28.987, 22.917], [9.697, 26.512, 22.917], [8.459, 28.987, 22.917], [7.222, 31.462, 22.917], [5.984, 16.612, 22.917], [10.109, 31.462, 22.917], [8.872, 16.612, 22.917]]}, "work_of_adhesion_is_capped": "The calculated work to part is larger than the metal's own work of cohesion, so the work of adhesion is the latter. The work to part is the interface's, and a margin of under about 0.1 J/m² doesn't settle which would break first.", "run_times": ["search of a film's placings with PET-MAD (128 atoms): 97 s on 16 vCPUs (AMD EPYC).", "r²SCAN+rVV10 relaxation of a slab, 5 runs (56 to 128 atoms): 92 to 312 s each on 16 vCPUs (AMD EPYC, Intel Xeon)."]}